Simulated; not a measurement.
{"subject": "Diffusion of one Cl adatom on bare Si(100), with buckled dimers (p(2×2))", "series": ["Adatoms on bare Si(100), with buckled dimers (p(2×2)), in which the adatom changes", "Cl adatoms on bare faces of compounds and semiconductors, in which the substrate changes"], "substrate": "The cell has H₁₆Si₅₆ and one adatom, in 10.87 × 10.87 Å at 90°, and is 24.7 Å high. The slab was cut from the bulk crystal, with 7 atomic layers and an H-capped back. The lowest 2 layers and their H are held. Its lattice constants are r²SCAN+rVV10's. The p(2×2) buckling stands in for the real face's closely related c(4×2). The clean slab was relaxed in each semilocal method, also from one random shake, which found nothing lower by over 0.02 eV.", "method": {"r²SCAN+rVV10": "Plane-wave PAW in the DFT code, with a cutoff of 510 eV (the middle of a smooth one), 2 × 2 k-points shifted off Γ, Gaussian smearing of 0.01 eV extrapolated to zero, and a dipole correction. Spin is collinear, with a free moment. Each site and saddle is converged to 0.03 eV/Å on DFT's own forces, and each saddle's DFT curvature along its path is negative or nearly zero, unless a doubt says otherwise. Forces had an SCF tolerance of 1e-6 eV an atom, which is looser than the default. Each energy had the default, and the program's search for lower electronic states.", "rev-vdW-DF2": "Converged in the same way in the same cell, with a cutoff of 510 eV. r²SCAN+rVV10's points didn't give its barriers, so it had a search of its own, from those paths.", "PBEsol": "Converged in the same way in the same cell, with a cutoff of 510 eV. r²SCAN+rVV10's points didn't give its barriers, so it had a search of its own, from those paths.", "HSE06+D3(BJ)": "Single points on r²SCAN+rVV10's structures, at 510 eV, with the search for lower electronic states. D3 has its published weights, under which its coefficients can jump along a path, so the barriers are HSE06's without it. Only each route's highest saddle was repeated.", "search": "The learned potential PET-MAD-S v1.6.0 and then PET-OMat-S v1.0.0, corrected to this case's 206 r²SCAN+rVV10 points, proposed the structures. From 17 unlike places it found 12 sites and traced 152 paths between sites. Exchange with the surface's atoms isn't covered. Every energy here is DFT's, but which sites a saddle joins, and the stability of each point in other directions, rest on that corrected potential. One more round let routes stop at minima beneath the surface that lie above the lowest site, and gave no clearly lower route on the corrected potential.", "left_out": "The energies have no zero-point or thermal part, and no spin–orbit coupling. The cell is neutral, and the surface has no defects but those named."}, "known_errors": ["Against 87 measured barriers on flat faces, mostly of metals, r²SCAN+rVV10's median error is 26% (0.08 eV), more often too high than too low, which misses our mark of 20%. Between cases that share an adatom or a substrate and differ by over 0.1 eV, it has the right order in 169 of 186 pairs, with a mean error of 47% of the mean difference. The measurements have errors too, and those of different laboratories sometimes differ severalfold. Only 9 of them aren't on metals (Ge(001), Si(001), TiO2(110), graphene), and there the median error is 31% (0.09 eV), or 26% in PBEsol.", "Against 26 measured adsorption energies of metal atoms, nearly all on metals, r²SCAN+rVV10's median error is 26% (0.53 eV; always guessing the measured median gives 15%), and it binds too strongly in 21. That misses our mark of 10%.", "A harder search from other starts, begun on another potential, was made for 19 random cases of this sort (4 slower ones, on the less symmetric faces above all, had not ended, and may do worse). It changed 1 of 18 barriers by over 0.03 eV (+0.12 eV), and 3 more had a value in only one of the searches. Rearranged structures are only met by chance, and it met one over 0.1 eV below the usual search's lowest in 4 of those cases. In one its lowest site was 0.1 eV (3%) lower.", "Thicker or wider slabs of this sort weren't tried with an adatom."], "meanings": "An adsorption energy is from the clean slab and the free atom, and is negative where the atom binds. A barrier for hopping is the highest saddle on the lowest route that was found from the adatom's lowest site to a copy of it, less that site's energy. A structure counts as rearranged, and not as a site, if an atom of the slab has left its place, or if the adatom lies over 2 Å below where it would touch the slab from above (by covalent radii).", "doubts": ["Some of these results are doubtful; see the notes after them."], "energies_eV": {"barrier for hopping, in the easiest direction": {"r²SCAN+rVV10": 1.273, "rev-vdW-DF2": 1.109, "PBEsol": 1.169, "HSE06": 1.321}, "barrier for hopping, in any other direction": {"r²SCAN+rVV10": 1.429, "rev-vdW-DF2": 1.216, "PBEsol": 1.236, "HSE06": 1.672}, "adsorption energy": {"r²SCAN+rVV10": -4.054, "rev-vdW-DF2": -3.855, "PBEsol": -4.136, "HSE06+D3(BJ)": -3.988}}, "agreement_between_methods": ["The barrier for hopping spans 0.212 eV among these 4 methods, or 17% of their mean size.", "The adsorption energy spans 0.281 eV among these 4 methods, or 7% of their mean size.", "They agree on the sign of each energy that more than one of them gives."], "rates_per_second": {"about": "At 25, 100, 250 and 400 °C, for crossing one copy of that saddle from the site that its barrier counts from, by transition-state theory with no tunnelling or recrossing. Every method takes r²SCAN+rVV10's prefactors, which treat the adatom alone, on a held slab, as a quantum harmonic oscillator. The prefactors haven't been checked against measurements, and an error of 0.1 eV in a barrier changes a rate 49-fold at 25 °C and 5.6-fold at 400 °C.", "hopping, in the easiest direction": {"prefactor": "3.9e12, 3.8e12, 3.7e12, 3.7e12 (from vibrations of 2.4, 2.6 and 10.4 THz at the site, and 2.8 and 6.3 THz across the saddle)", "r²SCAN+rVV10": "1.2e-9, 2.4e-5, 2.0e0, 1.1e3", "rev-vdW-DF2": "7.0e-7, 4.0e-3, 7.7e1, 1.8e4", "PBEsol": "6.8e-8, 6.2e-4, 2.0e1, 6.5e3", "HSE06": "1.8e-10, 5.5e-6, 7.0e-1, 4.7e2", "fastest_over_slowest": "3.8e3, 7.3e2, 1.1e2, 39"}, "hopping, in any other direction": {"prefactor": "5.2e12, 5.0e12, 4.9e12, 4.8e12 (from vibrations of 2.4, 2.6 and 10.4 THz at the site, and 3.0 and 4.5 THz across the saddle)", "r²SCAN+rVV10": "3.6e-12, 2.5e-7, 8.3e-2, 9.6e1", "rev-vdW-DF2": "1.4e-8, 1.9e-4, 9.4e0, 3.8e3", "PBEsol": "6.6e-9, 1.0e-4, 6.0e0, 2.7e3", "HSE06": "2.8e-16, 1.3e-10, 3.8e-4, 1.5e0", "fastest_over_slowest": "5.1e7, 1.4e6, 2.5e4, 2.6e3"}}, "routes_in_r²SCAN+rVV10": {"barrier for hopping, in the easiest direction": "The route runs along the dimer rows. On the corrected potential the route has 3 moves, of 3.8, 0.0 and 3.8 Å, and advances by (-5.4, -5.4) Å. A move of under 0.3 Å is the surface's own rearrangement, such as a dimer's flip.", "barrier for hopping, in any other direction": "The route runs across the dimer rows. On the corrected potential the route has 5 moves, of 0.1, 3.7, 0.1, 3.8 and 0.1 Å, and advances by (-5.4, 5.4) Å. A move of under 0.3 Å is the surface's own rearrangement, such as a dimer's flip."}, "sites_and_saddles_in_r²SCAN+rVV10": {"lowest site": {"nearest_neighbours_A": "1 Si at 2.08", "height_over_the_clean_slab's_outermost_atom_A": 1.63, "most_displaced_atom_of_the_slab": "Si, by 0.55 Å", "adatom's_Bader_charge_e": -0.78, "adatom's_Hirshfeld_moment_muB": 0.0, "cell's_moment_muB": 1.0, "highest_filled_and_lowest_empty_level_at_the_sampled_k_points_from_the_vacuum_eV": {"r²SCAN+rVV10": [-5.43, -4.85], "HSE06+D3(BJ)": [-5.6, -4.68]}, "atoms_around_the_adatom_A": "Cl 0.00 0.00 0.00; Si 0.52 -0.52 -1.94; Si -1.26 -1.55 -3.09; Si 1.55 1.26 -3.09; Si 2.22 -2.22 -1.94; Si -2.21 -3.20 -1.66; Si 3.20 2.21 -1.66"}, "saddle of the hop in the easiest direction": {"energy_over_the_lowest_site_eV": 1.273, "nearest_neighbours_A": "1 Si at 2.46, 1 Si at 2.60", "height_over_the_clean_slab's_outermost_atom_A": 1.28, "most_displaced_atom_of_the_slab": "Si, by 0.63 Å", "adatom's_Hirshfeld_moment_muB": 0.01, "cell's_moment_muB": 1.0, "highest_filled_and_lowest_empty_level_at_the_sampled_k_points_from_the_vacuum_eV": {"r²SCAN+rVV10": [-5.27, -4.76], "HSE06+D3(BJ)": [-5.45, -4.61]}, "adatom's_rough_share_of_the_motion_along_the_path": 0.66, "atoms_around_the_adatom_A": "Cl 0.00 0.00 0.00; Si -1.57 -0.78 -1.73; Si 0.94 1.59 -1.83; Si 0.20 -0.17 -3.12; Si -3.30 0.79 -1.23; Si -0.59 3.36 -1.67"}, "saddle of the hop in another direction": {"energy_over_the_lowest_site_eV": 1.429, "nearest_neighbours_A": "1 Si at 2.45, 1 Si at 2.69", "height_over_the_clean_slab's_outermost_atom_A": 0.73, "most_displaced_atom_of_the_slab": "Si, by 0.68 Å", "adatom's_Bader_charge_e": -0.62, "adatom's_Hirshfeld_moment_muB": -0.02, "cell's_moment_muB": 1.0, "highest_filled_and_lowest_empty_level_at_the_sampled_k_points_from_the_vacuum_eV": {"r²SCAN+rVV10": [-5.16, -4.82], "HSE06+D3(BJ)": [-5.23, -4.66]}, "adatom's_rough_share_of_the_motion_along_the_path": 0.68, "atoms_around_the_adatom_A": "Cl 0.00 0.00 0.00; Si 1.60 -1.60 -0.96; Si -1.75 1.75 -1.06; Si 2.67 0.00 -2.26; Si -0.01 -2.67 -2.26; Si -2.91 0.09 -2.21; Si -0.09 2.91 -2.21; Si -1.48 -1.29 -3.49; Si 1.29 1.48 -3.49"}, "other site 1": {"energy_over_the_lowest_site_eV": 0.017, "nearest_neighbours_A": "1 Si at 2.08", "height_over_the_clean_slab's_outermost_atom_A": 1.63, "most_displaced_atom_of_the_slab": "Si, by 0.49 Å", "adatom's_Bader_charge_e": -0.78, "adatom's_Hirshfeld_moment_muB": 0.0, "cell's_moment_muB": 1.0, "highest_filled_and_lowest_empty_level_at_the_sampled_k_points_from_the_vacuum_eV": {"r²SCAN+rVV10": [-5.28, -4.89]}, "atoms_around_the_adatom_A": "Cl 0.00 0.00 0.00; Si -0.56 0.56 -1.92; Si 1.27 1.40 -3.14; Si -1.40 -1.27 -3.14; Si -2.24 2.24 -2.00; Si 2.02 3.47 -2.36; Si -3.47 -2.02 -2.36"}, "other site 2": {"energy_over_the_lowest_site_eV": 0.022, "nearest_neighbours_A": "1 Si at 2.08", "height_over_the_clean_slab's_outermost_atom_A": 1.62, "most_displaced_atom_of_the_slab": "Si, by 0.83 Å", "adatom's_Bader_charge_e": -0.78, "adatom's_Hirshfeld_moment_muB": 0.0, "cell's_moment_muB": 1.0, "highest_filled_and_lowest_empty_level_at_the_sampled_k_points_from_the_vacuum_eV": {"r²SCAN+rVV10": [-5.28, -4.89]}, "atoms_around_the_adatom_A": "Cl 0.00 0.00 0.00; Si -0.57 0.57 -1.91; Si 1.25 1.42 -3.13; Si -1.43 -1.26 -3.13; Si -2.26 2.25 -1.98; Si 2.00 3.48 -2.35; Si -3.49 -2.00 -2.35"}, "other site 3": {"energy_over_the_lowest_site_eV": 0.087, "nearest_neighbours_A": "1 Si at 2.08", "height_over_the_clean_slab's_outermost_atom_A": 1.63, "most_displaced_atom_of_the_slab": "Si, by 0.87 Å", "adatom's_Bader_charge_e": -0.78, "adatom's_Hirshfeld_moment_muB": 0.0, "cell's_moment_muB": 1.0, "highest_filled_and_lowest_empty_level_at_the_sampled_k_points_from_the_vacuum_eV": {"r²SCAN+rVV10": [-5.37, -4.76]}, "atoms_around_the_adatom_A": "Cl 0.00 0.00 0.00; Si 0.60 -0.50 -1.93; Si -1.19 -1.42 -3.15; Si 1.56 1.31 -3.09; Si 2.25 -2.24 -1.95; Si 3.20 2.32 -1.70"}}, "in_the_other_searches": {"rev-vdW-DF2": {"lowest site": {"nearest_neighbours_A": "1 Si at 2.09", "size_of_the_adatom's_moment_muB": 0.0}, "saddle of the easiest hop": {"nearest_neighbours_A": "1 Si at 2.50, 1 Si at 2.61", "size_of_the_adatom's_moment_muB": 0.01}}, "PBEsol": {"lowest site": {"nearest_neighbours_A": "1 Si at 2.08", "size_of_the_adatom's_moment_muB": 0.0}, "saddle of the easiest hop": {"nearest_neighbours_A": "1 Si at 2.28, 1 Si at 2.65", "size_of_the_adatom's_moment_muB": 0.0}}}, "clean_surface": {"band_edges_on_a_Γ_centred_2x2_mesh_from_the_vacuum_eV": {"r²SCAN+rVV10": [-5.36, -4.98], "HSE06+D3(BJ)": [-5.52, -4.79]}, "the_same_at_the_k_points_of_the_adatom's_runs,_which_can_miss_the_edges": {"r²SCAN+rVV10": [-5.35, -4.9], "HSE06+D3(BJ)": [-5.51, -4.7]}}, "free_atom": {"moment_muB": {"r²SCAN+rVV10": 1.0, "rev-vdW-DF2": 1.0, "PBEsol": 1.0, "HSE06+D3(BJ)": 1.0}}, "notes_on_the_results": {"doubts": ["The search in rev-vdW-DF2 stopped at its limit of paths or time, with rival routes untraced, so a barrier may be too high, and the direction that is called the easiest is only the easiest that was found.", "At the other site 2 an atom far from the adatom has moved by 0.8 Å, so its energy probably depends on the cell's size.", "For the lowest site, saddle of the hop in the easiest direction, saddle of the hop in another direction and clean slab, the program warned in HSE06+D3(BJ) that D3's coefficients switch near this geometry, which affects the adsorption energy."]}, "run_times": ["r²SCAN+rVV10 relaxation of a clean slab (72 atoms): 61 s on 16 vCPUs (AMD EPYC).", "search for sites and paths on the learned potential PET-MAD-S v1.6.0 (73 atoms): 376 s on 8 vCPUs (AMD EPYC).", "r²SCAN+rVV10 single points that steer the search in the DFT code, 38 runs (73 atoms): 18 to 341 s each on 16 vCPUs (AMD EPYC, AMD EPYC 9755, Intel Xeon, Intel Xeon 6975P-C, Intel Xeon Platinum 8375C).", "search for sites and paths on the learned potential PET-OMat-S v1.0.0, corrected to the DFT points so far (73 atoms): 1,310 s on 8 vCPUs (Intel Xeon).", "search for sites and paths on the learned potential PET-OMat-S v1.0.0, corrected to the DFT points so far, 38 runs (73 atoms): 589 to 3,989 s each on 16 vCPUs (AMD EPYC, Intel Xeon).", "r²SCAN+rVV10 points that settle a minimum, and its search for lower states, in the DFT code, 7 runs (73 atoms): 157 to 461 s each on 16 vCPUs (AMD EPYC, AMD EPYC 9755, Intel Xeon).", "r²SCAN+rVV10 points that settle a saddle, and its search for lower states, in the DFT code, 14 runs (73 atoms): 238 to 1,061 s each on 16 vCPUs (AMD EPYC, AMD EPYC 9755, Intel Xeon, Intel Xeon 6975P-C, Intel Xeon Platinum 8375C).", "r²SCAN+rVV10 single point of a clean slab, with the search for lower states, in the DFT code (72 atoms): 67 s on 16 vCPUs (AMD EPYC).", "r²SCAN+rVV10 states of a free atom in the DFT code (1 atoms): 708 s on 8 vCPUs (Intel Xeon).", "r²SCAN+rVV10 single point of a clean slab, for its band edges, in the DFT code (72 atoms): 7 s on one H100.", "r²SCAN+rVV10 single points for the adatom's vibrations in the DFT code, 3 runs (73 atoms): 122 to 230 s each on 16 vCPUs (AMD EPYC, Intel Xeon).", "rev-vdW-DF2 relaxation of a clean slab, 2 runs (72 atoms): 26 to 85 s each on 16 vCPUs (AMD EPYC).", "rev-vdW-DF2 single point of a clean slab, with the search for lower states, in the DFT code (72 atoms): 47 s on 16 vCPUs (AMD EPYC).", "rev-vdW-DF2 states of a free atom in the DFT code (1 atoms): 149 s on 8 vCPUs (AMD EPYC).", "rev-vdW-DF2 points that settle a saddle, and its search for lower states, in the DFT code, 17 runs (73 atoms): 115 to 602 s each on 16 vCPUs (AMD EPYC, AMD EPYC 9755, Intel Xeon).", "rev-vdW-DF2 points that settle a minimum, and its search for lower states, in the DFT code, 8 runs (73 atoms): 107 to 346 s each on 16 vCPUs (AMD EPYC, AMD EPYC 9755, Intel Xeon).", "rev-vdW-DF2 single points that steer the search in the DFT code, 45 runs (73 atoms): 25 to 141 s each on 16 vCPUs (AMD EPYC, AMD EPYC 9755, Intel Xeon, Intel Xeon 6975P-C).", "PBEsol relaxation of a clean slab, 2 runs (72 atoms): 13 to 61 s each on 16 vCPUs (AMD EPYC).", "PBEsol single point of a clean slab, with the search for lower states, in the DFT code (72 atoms): 36 s on 16 vCPUs (AMD EPYC).", "PBEsol states of a free atom in the DFT code (1 atoms): 95 s on 8 vCPUs (Intel Xeon).", "PBEsol points that settle a saddle, and its search for lower states, in the DFT code, 14 runs (73 atoms): 134 to 1,074 s each on 16 vCPUs (AMD EPYC, AMD EPYC 9755, Intel Xeon, Intel Xeon 6975P-C).", "PBEsol points that settle a minimum, and its search for lower states, in the DFT code, 4 runs (73 atoms): 80 to 202 s each on 16 vCPUs (AMD EPYC, Intel Xeon).", "PBEsol single points that steer the search in the DFT code, 62 runs (73 atoms): 19 to 128 s each on 16 vCPUs (AMD EPYC, AMD EPYC 9755, Intel Xeon, Intel Xeon 6975P-C, Intel Xeon Platinum 8488C).", "HSE06+D3(BJ) single point of a clean slab, with the search for lower states, in the DFT code (72 atoms): 26 s on one H100.", "HSE06+D3(BJ) states of a free atom in the DFT code (1 atoms): 145 s on 8 vCPUs (Intel Xeon).", "HSE06+D3(BJ) single point of a clean slab, for its band edges, in the DFT code (72 atoms): 10 s on one H100.", "HSE06+D3(BJ) single points, with the search for lower states, in the DFT code (73 atoms): 76 s on one H100."]}